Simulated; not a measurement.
{"formula": "CePd2Zn3", "space_group": "P6/mmm", "property": "magnetic ground state among collinear orders", "method": {"name": "r²SCAN", "program": "dft", "known_error": "On compounds of Ce, Yb and the actinides in our tests, it told rightly whether a magnet has a net moment or is an antiferromagnet in 29 of 41, and gave moments to 30 of 43 that have no magnetic order."}, "notes": ["The moments are spins alone, and a site's is that within a sphere whose radius is about 0.4 of its atom's shortest bond.", "The polarisation is averaged over about 0.1 eV.", "r²SCAN leaves the 4f electron of trivalent Ce at the Fermi level, which can make an insulator a metal. A partly filled 4f shell has several states in r²SCAN, and a calculation can end in one that is up to 0.1 eV per atom above the lowest.", "r²SCAN can give a metal moments that are too large, or that the real one lacks, and can choose the wrong order.", "The moment on Ce is the spin alone, without the orbital moment, which opposes the spin and is usually larger."], "caution": "Some of these results are doubtful; see the notes after them.", "structure": {"cell": {"a": 5.348, "c": 4.291}, "sites": [["Ce", "1a", 0, 0, 0], ["Pd", "2c", "1/3", "2/3", 0], ["Zn", "3g", 0.5, 0, 0.5]], "relaxed_in": "r²SCAN", "starting_structure": "a calculated one from the Materials Project"}, "values": {"magnetic_order": "ferromagnetic", "kind_of_order_is_decided_in_this_method": false, "net_moment_μB_per_formula_unit": 1.4, "magnetisation_T": 0.15, "site_moments_μB": {"Ce": 1.01, "Pd": 0.03}, "spin_polarisation_at_fermi_level_percent": 20, "list_of_orders_from_another_structure_or_filling": [{"order": "spins opposed in none of the Ce–Ce pairs at 4.26 Å and 2/3 at 5.35 Å", "energy_meV_per_magnetic_atom": -101}, {"order": "spins opposed in all of the Ce–Ce pairs at 4.26 Å and 2/3 at 5.35 Å", "energy_meV_per_magnetic_atom": -98}, {"order": "parallel spins", "energy_meV_per_magnetic_atom": 0}, {"order": "spins opposed in all of the Ce–Ce pairs at 4.26 Å and none at 5.35 Å", "energy_meV_per_magnetic_atom": 71}]}, "ground_state": {"method": "r²SCAN", "program": "dft", "energy_above_hull_meV_per_atom": 0}, "notes_on_the_results": {"notes": ["By their coarse meshes of k-points, the list's energies can be several meV off.", "The magnetic order is undecided, since the lowest states are too close to rank with confidence. One of them has opposed spins and no net moment, and the values are for another.", "This is the lowest state found from five collinear starts. The list's distances and energies, per Ce, are from rougher runs with fewer k-points, on the structure to which parallel spins first relaxed. With the two compared states relaxed and with the full k-points, the best other state lies 0.8 meV per Ce higher. The list leaves out the state without moments, which lies at +160.", "Parallel spins gain 103 meV per Ce by a distortion that changes the crystal's symmetry, to which an opposed order led, and the comparison allows for that. Much of that gain may come from another filling of the f orbitals, and not from the atoms' moves.", "The list is from before parallel spins gained 103 meV per Ce, so its differences hold much of that gain, and aren't couplings of the spins."]}}